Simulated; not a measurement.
{"material": "Pmmn Cu₃Sn(100) on Fm-3m Pd(111)", "family": "joints between two conductors", "design": {"substrate": "Pd", "film": "Cu3Sn", "fit": 1}, "method": "One abrupt interface between two stoichiometric slabs in vacuum, at 0 K, with the film strained to the substrate. Indices are on the axes of each space group's standard setting. Each crystal was relaxed beforehand in r²SCAN+rVV10 in VASP. The learned potential PET-MAD ranked its faces and endings, and with D3 chose the arrangement, and but for magnetic metals and some other magnets set the film's thinning and inner displacements and each slab's far face, which DFT holds as they are. r²SCAN+rVV10 in our DFT code (PAW, 480 eV, dipole correction) relaxed up to 6 Å on each side of the interface, and the same atoms of each slab alone, for up to three pairs of endings. The values are those of the pair with the highest work of separation less the cost of its two cuts, which is the potential's less what the bare slabs gain in DFT.", "check_against_measurements": {"summary": "The works were compared with published values for 30 pairs. The 6 pairs of solid elements, whose values rest on estimated surface energies, were 0.27 J/m² off (root mean square), but the 24 of a metal on a carbide, nitride or boride, mostly measured as liquid drops and then raised by 28% (the median by which the solid metals' calculated surface energies exceed their liquids' measured surface tensions), were 1.3 J/m² too high on average, and their differences hardly beat predicting none (1.15 against 1.26 J/m²). The work functions of 41 faces, nearly all of elements, were 0.31 eV off, and 0.11 eV too low on average. Works between other compounds, and the distance, are unchecked. About a fifth of the library was added after this comparison: most of its magnets, ordered alloys and semimetals, every crystal of over 24 atoms, and those with Pr, Nd or a noble gas.", "properties": {"work of separation": {"bar": "missed, with an error in a change of 1.18 J/m², against a bar of 0.45 and 1.44 for predicting no change", "least_change_taken_as_resolved": "1.45 J/m²"}, "contact potential": {"bar": "missed, with an error in a change of 0.41 eV, against a bar of 0.30 and 0.82 for predicting no change", "least_change_taken_as_resolved": "0.45 eV"}}}, "warnings": ["Nothing tests whether the two crystals would react, or whether this interface could be grown. Other faces, endings or oxygen contents can give very different values."], "substrate": {"formula": "Pd", "space_group": "Fm-3m", "lattice_lengths_A": [3.897, 3.897, 3.897], "face": "(111)", "cells_in_the_ending": 1, "outer_planes_before_relaxing": "Pd, Pd at 2.3 Å", "bare_work_function_eV": 5.34}, "film": {"formula": "Cu3Sn", "space_group": "Pmmn", "lattice_lengths_A": [4.282, 5.459, 4.757], "face": "(100)", "cells_in_the_ending": 1, "outer_planes_before_relaxing": "Cu₃Sn, Cu₃Sn at 2.1 Å", "note": "The lattice lengths are the unstrained crystal's, and the bare levels the strained film's.", "bare_work_function_eV": 4.76}, "fit": "1 cell of Cu₃Sn(100) on 4 of Pd(111), with [001] along [1-21], in 26.3 Å² and 48 atoms; the film is strained by +0.9% and +0.4% in the plane and −0.4% along its normal", "values": {"work_of_separation_J_per_m2": 3.84, "shortest_distance_across_A": 2.61, "contact_potential_eV": -0.58}, "standard_errors": {}, "definitions": {"work_of_separation_J_per_m2": "The energy to part the interface into two relaxed slabs, with the film still strained.", "shortest_distance_across_A": "The shortest distance between an atom of the substrate and one of the film.", "contact_potential_eV": "The film's work function less the substrate's, on the bare faces that join."}, "search": ["the learned potential PET-MAD, with D3's dispersion, relaxed 32 placings, and has a work of separation of 4.04 J/m² for this one", "Cu₃Sn ends, before relaxing and in one cell of its face, in Cu₃Sn, Cu₃Sn at 2.1 Å"], "other_endings": [], "bonding": "shortest distance across 2.61 Å (Cu–Pd, the film's atom first); contacts within 1.17 times their covalent radii and 0.7 Å of both atoms' shortest: Cu–Pd 34.2 per nm² at 2.61–2.66 Å, Sn–Pd 11.4 per nm² at 2.64–2.65 Å", "structure": {"cell_A": [[0.0, 4.773, 0.0], [-5.512, 0.0, 0.0], [0.0, 0.0, 38.4]], "symbols": "Pd Pd Pd Pd Pd Pd Pd Pd Pd Pd Pd Pd Pd Pd Pd Pd Pd Pd Pd Pd Pd Pd Pd Pd Cu Cu Cu Sn Cu Cu Cu Sn Cu Cu Cu Sn Cu Cu Cu Sn Cu Cu Cu Sn Cu Cu Cu Sn", "substrate_atoms": 24, "positions_from_the_learned_potential_A": [[-1.38, 0.8, 7.13], [-2.75, 1.59, 9.38], [-4.13, 2.39, 11.61], [-1.38, 0.79, 13.84], [-2.75, 1.59, 16.07], [-2.75, 0.03, 18.35], [-2.75, 3.18, 7.13], [-4.13, 3.97, 9.38], [0.0, 4.77, 11.61], [-2.76, 3.18, 13.84], [-4.13, 3.98, 16.08], [-4.15, 2.38, 18.33], [-4.13, 0.8, 7.13], [-5.51, 1.59, 9.38], [-1.38, 2.39, 11.61], [-4.13, 0.79, 13.83], [-5.51, 1.58, 16.08], [-5.51, 4.76, 18.36], [-5.51, 3.18, 7.13], [-1.38, 3.97, 9.38], [-2.76, 4.77, 11.61], [-0.0, 3.18, 13.84], [-1.38, 3.98, 16.08], [-1.36, 2.38, 18.33], [-2.75, 0.16, 30.93], [-1.31, 2.34, 30.94], [-4.19, 2.34, 30.94], [-5.51, 4.74, 31.27], [-5.51, 3.09, 28.88], [-1.31, 0.8, 28.9], [-4.19, 0.8, 28.9], [-2.75, 3.18, 28.89], [-2.75, 0.16, 26.8], [-1.35, 2.32, 26.78], [-4.16, 2.32, 26.78], [-5.51, 4.72, 26.74], [-5.51, 2.99, 24.66], [-1.41, 0.84, 24.66], [-4.1, 0.84, 24.66], [-2.75, 3.22, 24.67], [-2.75, 0.16, 22.54], [-1.35, 2.32, 22.55], [-4.16, 2.32, 22.55], [-5.51, 4.72, 22.57], [-0.0, 3.09, 20.46], [-1.33, 0.81, 20.45], [-4.18, 0.82, 20.46], [-2.75, 3.19, 20.44]], "relaxed_positions_A": [[-1.38, 0.8, 7.13], [-2.75, 1.59, 9.38], [-4.13, 2.39, 11.61], [-1.38, 0.8, 13.84], [-2.75, 1.6, 16.08], [-2.75, 0.04, 18.36], [-2.75, 3.18, 7.13], [-4.13, 3.97, 9.38], [0.0, 4.77, 11.61], [-2.76, 3.19, 13.84], [-4.13, 3.99, 16.09], [-4.15, 2.38, 18.34], [-4.13, 0.8, 7.13], [-5.51, 1.59, 9.38], [-1.38, 2.39, 11.61], [-4.13, 0.8, 13.84], [-5.51, 1.59, 16.09], [-5.51, 4.76, 18.37], [-5.51, 3.18, 7.13], [-1.38, 3.97, 9.38], [-2.76, 4.77, 11.61], [0.0, 3.19, 13.84], [-1.38, 3.99, 16.09], [-1.36, 2.38, 18.34], [-2.75, 0.16, 31.0], [-1.31, 2.34, 31.02], [-4.2, 2.34, 31.02], [-5.51, 4.74, 31.35], [-5.51, 3.1, 28.96], [-1.32, 0.81, 28.98], [-4.19, 0.8, 28.98], [-2.75, 3.19, 28.97], [-2.75, 0.17, 26.87], [-1.35, 2.32, 26.86], [-4.16, 2.32, 26.86], [-5.51, 4.72, 26.82], [-5.51, 2.99, 24.71], [-1.42, 0.85, 24.72], [-4.09, 0.85, 24.72], [-2.75, 3.23, 24.73], [-2.75, 0.15, 22.56], [-1.37, 2.33, 22.58], [-4.14, 2.33, 22.58], [-5.51, 4.74, 22.61], [0.0, 3.11, 20.47], [-1.32, 0.82, 20.46], [-4.19, 0.82, 20.46], [-2.75, 3.19, 20.44]], "largest_force_eV_per_A": 0.014}, "run_times": ["structure search with the learned potential PET-MAD and D3 (48 atoms): 73 s on 16 vCPUs (AMD EPYC).", "r²SCAN+rVV10 relaxation of a slab in our DFT code, 3 runs (24 to 48 atoms): 14 to 129 s each on 16 vCPUs (AMD EPYC).", "r²SCAN+rVV10 single point of a slab in our DFT code, 3 runs (24 to 48 atoms): 26 to 109 s each on 16 vCPUs (AMD EPYC)."]}